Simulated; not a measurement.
{"formula": "C4H12N2O8P2Zn2", "space_group": "P-1", "property": "electric field gradients and quadrupole couplings", "method": {"name": "r²SCAN+rVV10", "program": "dft", "known_error": "In our tests on 74 crystals, 83 quadrupole couplings of various elements lay typically 10% from the measured ones, and within 25% four times in five, though small ones can be far off."}, "notes": ["The gradients are for atoms at rest. Vzz is the tensor's principal value of largest size. A coupling is the size of eQVzz/h, for the isotope's tabulated quadrupole moment Q (Stone, IAEA, INDC(NDS)-0833, 2021). A site's number counts its element's sites in the structure's order.", "Our tests had no ²H, and no ¹⁴N in a molecule. Where water or a CH₃, NH₃ or NH₄ group turns, a measured coupling is an average, and can be far smaller.", "The remaining notes are on the crystal's structure and ground state.", "The gap in r²SCAN+rVV10 is typically 20 to 30% too narrow, by our tests."], "caution": "Some of these results are doubtful; see the notes after them.", "values": {"sites": {"N1": {"Vzz_1e21_V_per_m2": -2.92, "asymmetry": 0.85, "Vzz_axis": "at 52° to the line to its nearest atom, an H", "isotope": "14N", "quadrupole_coupling_size_MHz": 1.44, "highest_NQR_line_MHz": 1.39}, "N2": {"Vzz_1e21_V_per_m2": -3.24, "asymmetry": 0.75, "Vzz_axis": "at 54° to the line to its nearest atom, an H", "isotope": "14N", "quadrupole_coupling_size_MHz": 1.6, "highest_NQR_line_MHz": 1.5}, "H1": {"Vzz_1e21_V_per_m2": 1.81, "asymmetry": 0.06, "isotope": "2H", "quadrupole_coupling_size_MHz": 0.125, "highest_NQR_line_MHz": 0.096}, "H2": {"Vzz_1e21_V_per_m2": 2.63, "asymmetry": 0.07, "isotope": "2H", "quadrupole_coupling_size_MHz": 0.182, "highest_NQR_line_MHz": 0.139}, "H3": {"Vzz_1e21_V_per_m2": 2.54, "asymmetry": 0.08, "isotope": "2H", "quadrupole_coupling_size_MHz": 0.176, "highest_NQR_line_MHz": 0.135}, "H4": {"Vzz_1e21_V_per_m2": 2.68, "asymmetry": 0.05, "isotope": "2H", "quadrupole_coupling_size_MHz": 0.185, "highest_NQR_line_MHz": 0.141}, "H5": {"Vzz_1e21_V_per_m2": 2.6, "asymmetry": 0.06, "isotope": "2H", "quadrupole_coupling_size_MHz": 0.18, "highest_NQR_line_MHz": 0.138}, "H6": {"Vzz_1e21_V_per_m2": 2.79, "asymmetry": 0.05, "isotope": "2H", "quadrupole_coupling_size_MHz": 0.193, "highest_NQR_line_MHz": 0.147}, "H7": {"Vzz_1e21_V_per_m2": 2.62, "asymmetry": 0.11, "isotope": "2H", "quadrupole_coupling_size_MHz": 0.181, "highest_NQR_line_MHz": 0.141}, "H8": {"Vzz_1e21_V_per_m2": 2.68, "asymmetry": 0.08, "isotope": "2H", "quadrupole_coupling_size_MHz": 0.185, "highest_NQR_line_MHz": 0.143}, "H9": {"Vzz_1e21_V_per_m2": 2.69, "asymmetry": 0.06, "isotope": "2H", "quadrupole_coupling_size_MHz": 0.186, "highest_NQR_line_MHz": 0.142}, "H10": {"Vzz_1e21_V_per_m2": 2.9, "asymmetry": 0.04, "isotope": "2H", "quadrupole_coupling_size_MHz": 0.2, "highest_NQR_line_MHz": 0.152}, "H11": {"Vzz_1e21_V_per_m2": 2.7, "asymmetry": 0.07, "isotope": "2H", "quadrupole_coupling_size_MHz": 0.187, "highest_NQR_line_MHz": 0.143}, "H12": {"Vzz_1e21_V_per_m2": 1.65, "asymmetry": 0.04, "isotope": "2H", "quadrupole_coupling_size_MHz": 0.114, "highest_NQR_line_MHz": 0.087}, "Zn1": {"Vzz_1e21_V_per_m2": -4.09, "asymmetry": 0.87, "isotope": "67Zn", "quadrupole_coupling_size_MHz": 12.1, "highest_NQR_line_MHz": 3.26}, "Zn2": {"Vzz_1e21_V_per_m2": -5.23, "asymmetry": 0.26, "isotope": "67Zn", "quadrupole_coupling_size_MHz": 15.4, "highest_NQR_line_MHz": 4.57}, "C1": {"Vzz_1e21_V_per_m2": 3.65, "asymmetry": 0.44}, "C2": {"Vzz_1e21_V_per_m2": 3.5, "asymmetry": 0.35}, "C3": {"Vzz_1e21_V_per_m2": 3.6, "asymmetry": 0.38}, "C4": {"Vzz_1e21_V_per_m2": 3.46, "asymmetry": 0.29}, "P1": {"Vzz_1e21_V_per_m2": 2.3, "asymmetry": 0.82}, "P2": {"Vzz_1e21_V_per_m2": 2.83, "asymmetry": 0.7}, "O1": {"Vzz_1e21_V_per_m2": 9.44, "asymmetry": 0.31, "isotope": "17O", "quadrupole_coupling_size_MHz": 5.84, "highest_NQR_line_MHz": 1.72}, "O2": {"Vzz_1e21_V_per_m2": -8.35, "asymmetry": 0.92, "isotope": "17O", "quadrupole_coupling_size_MHz": 5.17, "highest_NQR_line_MHz": 1.39}, "O3": {"Vzz_1e21_V_per_m2": 9.67, "asymmetry": 0.29, "isotope": "17O", "quadrupole_coupling_size_MHz": 5.98, "highest_NQR_line_MHz": 1.77}, "O4": {"Vzz_1e21_V_per_m2": 7.79, "asymmetry": 0.22, "isotope": "17O", "quadrupole_coupling_size_MHz": 4.82, "highest_NQR_line_MHz": 1.43}, "O5": {"Vzz_1e21_V_per_m2": 7.92, "asymmetry": 0.41, "isotope": "17O", "quadrupole_coupling_size_MHz": 4.91, "highest_NQR_line_MHz": 1.43}, "O6": {"Vzz_1e21_V_per_m2": 9.3, "asymmetry": 0.41, "isotope": "17O", "quadrupole_coupling_size_MHz": 5.76, "highest_NQR_line_MHz": 1.67}, "O7": {"Vzz_1e21_V_per_m2": 8.97, "asymmetry": 0.87, "isotope": "17O", "quadrupole_coupling_size_MHz": 5.55, "highest_NQR_line_MHz": 1.5}, "O8": {"Vzz_1e21_V_per_m2": 9.34, "asymmetry": 0.32, "isotope": "17O", "quadrupole_coupling_size_MHz": 5.78, "highest_NQR_line_MHz": 1.7}}}, "structure": {"cell": {"a": 5.033, "b": 10.618, "c": 10.592, "alpha": 67.48, "beta": 87.39, "gamma": 80.58}, "sites": [["N", "2i", 0.1575, 0.3768, 0.0886], ["N", "2i", 0.1438, 0.409, 0.6225], ["H", "2i", 0.0002, 0.3315, 0.1511], ["H", "2i", -0.0152, 0.3755, 0.6854], ["H", "2i", 0.0925, 0.2932, 0.9441], ["H", "2i", 0.1326, 0.2532, 0.5458], ["H", "2i", 0.1472, 0.5904, 0.6614], ["H", "2i", 0.2216, 0.4921, 0.204], ["H", "2i", 0.265, 0.4374, 0.8825], ["H", "2i", 0.3083, 0.3879, 0.4444], ["H", "2i", 0.2986, 0.5897, 0.5086], ["H", "2i", 0.3384, 0.314, 0.1252], ["H", "2i", 0.3264, 0.5584, 0.0341], ["H", "2i", 0.3308, 0.3636, 0.6774], ["Zn", "2i", 0.2142, 0.9873, 0.3595], ["Zn", "2i", 0.2883, 0.9966, 0.8586], ["C", "2i", 0.0996, 0.3944, 0.946], ["C", "2i", 0.1297, 0.3644, 0.5061], ["C", "2i", 0.1275, 0.5616, 0.5745], ["C", "2i", 0.1671, 0.5114, 0.0995], ["P", "2i", 0.2828, 0.8188, 0.1635], ["P", "2i", 0.3362, 0.8314, 0.6724], ["O", "2i", 0.0262, 0.1524, 0.8452], ["O", "2i", 0.165, 0.9533, 0.7064], ["O", "2i", 0.2341, 0.8414, 0.5343], ["O", "2i", 0.302, 0.6938, 0.7851], ["O", "2i", 0.3702, 0.6704, 0.2629], ["O", "2i", 0.4042, 0.8423, 0.0218], ["O", "2i", 0.3833, 0.9219, 0.2179], ["O", "2i", 0.3667, 0.1496, 0.3312]], "relaxed_in": "r²SCAN+rVV10", "starting_structure": "a measured one from the Crystallography Open Database"}, "ground_state": {"method": "r²SCAN+rVV10", "program": "dft", "energy_above_hull_meV_per_atom": 82, "magnetic_order": "none"}, "notes_on_the_results": {"notes": ["By Löwdin's projections, N1's p orbital along the axis of Vzz holds 1.43 electrons, and the two across it 1.26 each on average; N2's p orbital along the axis of Vzz holds 1.43 electrons, and the two across it 1.27 each on average. These counts move charge from anions to cations, so they compare only between sites with like neighbours, and to about 0.03 electron. In our tests an imbalance of under 0.2 electron followed the gradient poorly.", "Where the asymmetry is near 1, Vzz's sign and axis say little."]}, "run_times": {"this_property": ["r²SCAN+rVV10 single point with electric field gradients (60 atoms, 96 k-points): 29 s on 16 vCPUs (AMD EPYC).", "r²SCAN+rVV10 single point (60 atoms, 96 k-points): 50 s on 16 vCPUs (AMD EPYC).", "Together these used 21 vCPU-minutes."]}}